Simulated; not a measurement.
{"formula": "Eu2SeBr2", "space_group": "P-3m1", "property": "electric field gradients and quadrupole couplings", "method": {"name": "r²SCAN+rVV10", "program": "dft", "known_error": "In our tests on 74 crystals, none a known magnet or with a U, 83 quadrupole couplings lay typically 10% from the measured ones, but small ones can be far off, and in four salts with nearly degenerate d orbitals Fe's Mössbauer splittings were mostly 1.6 to 3 times too large."}, "notes": ["The gradients are for atoms at rest. Vzz is the tensor's principal value of largest size. A coupling is the size of eQVzz/h, for the isotope's tabulated quadrupole moment Q (Stone, IAEA, INDC(NDS)-0833, 2021).", "Spin–orbit coupling is left out, which can move the gradients at and beside Eu. In our tests it moved some heavy elements' by next to nothing, and Bi's in Bi₂Se₃ by over half.", "We haven't compared a gradient at Eu with measurement, so the known error doesn't cover it.", "The gradients are those of the magnetic state, whose order, uneven filling of the orbitals or slight distortion can give a site a gradient or an asymmetry that the structure's symmetry forbids. Where it makes a site's atoms differ, the largest is given. An NQR line leaves out the hyperfine field of that order, which would split it.", "The remaining notes are on the crystal's structure and ground state.", "r²SCAN can make the volume of a compound of divalent Eu 5% too small.", "r²SCAN puts europium's filled 4f states too high, so the real gap may be much wider than r²SCAN's.", "r²SCAN+rVV10 can choose the wrong magnetic order, or give one to a crystal that really has none."], "caution": "The crystal's structure or ground state is in some doubt; see the notes after the results.", "values": {"sites": {"Eu": {"Vzz_1e21_V_per_m2": 2.32, "asymmetry": 0.0, "isotope": "151Eu", "quadrupole_coupling_size_MHz": 50.7, "highest_NQR_line_MHz": 15.2}, "Se": {"Vzz_1e21_V_per_m2": -1.31, "asymmetry": 0.0}, "Br": {"Vzz_1e21_V_per_m2": -1.22, "asymmetry": 0.0, "Vzz_axis": "along c", "isotope": "79Br", "quadrupole_coupling_size_MHz": 9.09, "highest_NQR_line_MHz": 4.54}}}, "structure": {"cell": {"a": 4.375, "c": 9.696}, "sites": [["Eu", "2d", "1/3", "2/3", 0.1802], ["Se", "1a", 0, 0, 0], ["Br", "2d", "1/3", "2/3", 0.6536]], "relaxed_in": "r²SCAN+rVV10", "starting_structure": "a calculated one, made by putting other elements into a structure from the Materials Project or the Crystallography Open Database and relaxing it with the learned potential PET-OMat"}, "ground_state": {"method": "r²SCAN+rVV10", "program": "dft", "energy_above_hull_meV_per_atom": 44, "magnetic_order": "ferromagnetic", "kind_of_order_is_decided_in_this_method": false}, "notes_on_the_results": {"notes": ["By Löwdin's projections, Br's p orbital along the axis of Vzz holds 1.80 electrons, and the two across it 1.78 each on average. These counts move charge from anions to cations, so they compare only between sites with like neighbours, and to about 0.03 electron. In our tests an imbalance of under 0.2 electron followed the gradient poorly.", "The remaining notes are on the crystal's structure and ground state.", "The crystal's relaxation moved far from the starting structure.", "The magnetic order is undecided, since the lowest states are too close to rank with confidence.", "The gap depends on the order: in r²SCAN+rVV10 and on the same k-points, another state, with opposed spins and no net moment, has a gap that is 0.07 eV wider."]}, "run_times": {"this_property": ["r²SCAN+rVV10 single point with electric field gradients (5 atoms, 300 k-points, spin-polarised): 41 s on 4 vCPUs (Intel Xeon).", "r²SCAN+rVV10 single point (5 atoms, 300 k-points, spin-polarised): 81 s on 4 vCPUs (Intel Xeon).", "Together these used 8.1 vCPU-minutes."]}}